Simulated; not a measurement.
{"formula": "Ru2Si", "space_group": "Pnma", "property": "vacancy", "of": {"defect": "Ru vacancy", "site": ["Ru", "4c", 0.1671, 0.25, 0.5651], "charge": 0}, "method": {"name": "r²SCAN supercell, relaxed in a fixed cell", "program": "dft", "known_error": "In 25 pure metals the vacancy's energy was 0.3 eV from the measured one on average and up to 1.1 eV off; no alloy or metallic compound was checked, and of magnetic compounds only two oxides, whose O vacancies were 0.3 and 0.9 eV too high."}, "notes": ["It is in a supercell of 72 atoms that repeats every 9.9 Å.", "An element's sites are numbered in the order in which the structure lists them."], "caution": "Some of these results are doubtful; see the notes after them.", "values": {"formation_energy_with_its_atom_put_in_its_element_eV": 1.65, "the_same_with_no_atom_moved_eV": 1.94, "element_as": "hcp Ru (space group P6_3/mmc)", "change_of_net_moment_muB": 0.0}, "structure": {"cell": {"a": 5.262, "b": 4.004, "c": 7.395}, "sites": [["Ru", "4c", 0.0142, 0.25, 0.2124], ["Ru", "4c", 0.1671, 0.25, 0.5651], ["Si", "4c", 0.2001, 0.25, 0.9022]], "relaxed_in": "r²SCAN", "starting_structure": "a calculated one from the Materials Project"}, "ground_state": {"method": "r²SCAN", "program": "dft", "energy_above_hull_meV_per_atom": 39, "magnetic_order": "none"}, "notes_on_the_results": {"notes": ["Of the sites that DFT relaxed, the cheapest is Ru2.", "Relaxing moves the nearest atoms: 5 Si by between 0.13 Å inwards and 0.18 Å outwards; 8 Ru by between 0.15 Å inwards and 0.07 Å outwards.", "A learned potential (PET-OMat) gave DFT its first guesses, and found no other low minimum by pushing the atoms around this vacancy. Also relaxed: Ru1, 0.18 eV higher (its largest move is Si's 0.08 Å). That comparison is only on the relaxation's coarser k-points.", "The crystal lies above a mixture that has elemental Ru, so Ru's chemical potential in it may be above the element's, which would raise the energy by as much."]}, "run_times": {"this_property": ["The learned potential PET-OMat, relaxations of a supercell with a vacancy (71 atoms, 2 defect positions): 28 s on 16 vCPUs (AMD EPYC).", "r²SCAN relaxation in a fixed cell, 3 runs (18 k-points, 5 steps): from 78 s to 97 s (both of those: 71 atoms) on 16 vCPUs (AMD EPYC), summing to 4.4 min.", "r²SCAN single point, 8 runs: from 43 s (71 atoms, 18 k-points) to 8.2 min (71 atoms, 180 k-points) on 16 vCPUs (AMD EPYC), summing to 18 min.", "r²SCAN single point (12 atoms, 108 k-points): 22 s on 4 vCPUs (AMD EPYC).", "Together these used 6.2 vCPU-hours.", "Its runs, timed or not, include those on the perfect crystal, but not any shared ones behind its element's energy."]}}